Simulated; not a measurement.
{"formula": "Sc5Bi3S", "space_group": "P6_3/mcm", "property": "surface energy and work function", "of": {"face": "(1 1 -2 2)", "termination": "Bi, with 2 Sc at 0.10 Å beneath it as cut"}, "method": {"name": "r²SCAN on a slab", "program": "dft", "known_error": "In our r²SCAN tests on four faces of Fe and Ni, work functions were 0.25 to 1.0 eV too low, and Fe's mean surface energy matched measurement; other magnets' are untested."}, "notes": ["The slab was started in the crystal's magnetic order, and no other was tried at the face.", "The surface stress is rough: in our test on one face of a metal, it went from 0.8 to 1.9 N/m with the mesh and the thickness.", "The moments are sizes, for each element's outermost atoms, however deep those lie. Each is within a sphere whose radius is about 0.4 of its atom's shortest bond, so a change in that bond at the face changes the value by that alone.", "The cut breaks 18.8 Sc–Bi (3.00 to 3.40 Å), 12.5 Sc–Sc (3.14 to 3.68 Å) and 3.8 Sc–S (2.63 Å) bonds per nm², for the two new faces together.", "The slab is bare and stoichiometric. A learned potential (PET-OMat) chose its cut and starting positions, from which r²SCAN relaxed it. A reconstruction may have been missed, and no other thickness was tried.", "The values leave out spin–orbit coupling."], "caution": "The crystal's structure or ground state is in some doubt; see the notes after the results.", "values": {"surface_energy_J_per_m2": 0.76, "work_function_eV": 3.53, "tensile_surface_stress_averaged_over_directions_N_per_m": 1.1, "outer_atoms_move_out_from_slab_middle_A": {"Bi": 0.01}, "moment_within_spheres_of_topmost_atoms_μB": {"Sc": 0.38}, "their_moment_within_spheres_in_the_crystal_μB": {"Sc": 0.07}}, "structure": {"cell": {"a": 8.64, "c": 6.271}, "sites": [["Sc", "4d", "1/3", "2/3", 0], ["Sc", "6g", 0.2447, 0, 0.25], ["Bi", "6g", 0.6021, 0, 0.25], ["S", "2b", 0, 0, 0]], "relaxed_in": "r²SCAN", "starting_structure": "a guess, made by putting other elements into another crystal's structure, and relaxing or resizing it with learned potentials", "slab": {"atoms": 90, "thickness_A": 12.7, "surface_cell": {"a": 10.68, "b": 14.97, "gamma": 90.0}}}, "ground_state": {"method": "r²SCAN", "program": "dft", "energy_above_hull_meV_per_atom": 18, "magnetic_order": "ferromagnetic", "kind_of_order_is_decided_in_this_method": false}, "notes_on_the_results": {"notes": ["The remaining notes are on the crystal's structure and ground state.", "The magnetic order is undecided, since the lowest states are too close to rank with confidence. DFT often gives a metal weak moments that the real one lacks, so this one's may not be real."]}, "run_times": {"this_property": ["The learned potential PET-OMat, first guess at the structure, which DFT may not use (18 atoms): 9 s on 4 vCPUs (AMD EPYC).", "The learned potential PET-OMat, screening and relaxations of candidate slabs, 3 runs (at most 96 atoms): from 48 s (1 face) to 85 s (12 faces) on 16 vCPUs, summing to 3.4 min.", "r²SCAN relaxation in a fixed cell, 5 runs (spin-polarised, cell with vacuum): from 91 s (36 atoms, 30 k-points, 4 steps) to 8.5 min (90 atoms, 12 k-points, 6 steps) on 16 vCPUs (AMD EPYC), summing to 20 min.", "r²SCAN single point, 9 runs (spin-polarised): from 48 s (18 atoms, 539 k-points) to 9.2 min (90 atoms, 24 k-points, cell with vacuum) on 16 vCPUs (AMD EPYC), summing to 37 min.", "Together these used 16 vCPU-hours.", "These runs were for 5 cuts of its faces together."]}}